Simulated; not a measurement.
{"formula": "BaSb2Se4", "space_group": "P2_1/c", "property": "effective masses", "method": {"name": "r²SCAN+rVV10 without spin–orbit coupling or phonons, as the bare bands' conductivity masses, averaged over each edge's carriers at 300 K", "program": "The DFT code and BoltzTraP2 26.3.1", "known_error": "In our tests against HSE06 with spin–orbit coupling, r²SCAN's mean masses were 8% off for the electrons of 12 semiconductors and 13% off for the holes of nine, which were mostly too light."}, "notes": ["A carrier's mass is the harmonic mean over directions.", "The distance to the next band is the least at one k-point, among the states within 0.1 eV of the edge.", "Spin–orbit coupling on its heavy atoms can change the masses markedly.", "Spin–orbit coupling splits a degenerate valence top, and can make the holes' density-of-states mass lighter.", "Coordinates of k are in the reciprocal axes of the conventional cell.", "The remaining notes are on the crystal's structure and ground state.", "The gap in r²SCAN+rVV10 is typically 20 to 30% too narrow, by our tests."], "values": {"electron_mass_mₑ": 0.66, "electron_masses_by_direction_mₑ": {"at 12° from c": 0.3, "at 12° from the normal to the bc plane": 1.1, "along b": 2.7}, "electron_density_of_states_mass_mₑ": 1.3, "effective_density_of_conduction_states_at_300_K_per_cm3": 3.6e+19, "conduction_bottom_at": "near k = (0.48, 0, −0.45)", "distance_to_the_next_conduction_band_eV": 0.0, "hole_mass_mₑ": 1.3, "hole_masses_by_direction_mₑ": {"at 12° from the normal to the ab plane": 0.69, "at 12° from a": 1.4, "along b": 9.8}, "hole_density_of_states_mass_mₑ": 2.4, "effective_density_of_valence_states_at_300_K_per_cm3": 9.3e+19, "valence_top_at": "zone-boundary point k = (0, 0.5, 0.5)", "distance_to_the_next_valence_band_eV": 0.0}, "structure": {"cell": {"a": 8.572, "b": 20.863, "c": 12.495, "beta": 132.21}, "sites": [["Ba", "4e", 0.1572, 0.1913, 0.1053], ["Ba", "4e", 0.3378, 0.7039, 0.8951], ["Sb", "4e", 0.0106, 0.5058, 0.3551], ["Sb", "4e", 0.1611, 0.6224, 0.1422], ["Sb", "4e", 0.3773, 0.1108, 0.882], ["Sb", "4e", 0.3956, 0.0347, 0.5936], ["Se", "4e", 0.0168, 0.0362, 0.6654], ["Se", "4e", 0.1906, 0.6454, 0.3595], ["Se", "4e", 0.2017, 0.2172, 0.8564], ["Se", "4e", 0.2321, 0.1553, 0.5717], ["Se", "4e", 0.2343, 0.5879, 0.6787], ["Se", "4e", 0.3174, 0.7301, 0.1461], ["Se", "4e", 0.3643, 0.0584, 0.0695], ["Se", "4e", 0.3978, 0.0758, 0.3967]], "relaxed_in": "r²SCAN+rVV10", "starting_structure": "a measured one from the Crystallography Open Database"}, "ground_state": {"method": "r²SCAN+rVV10", "program": "dft", "energy_above_hull_meV_per_atom": 0, "magnetic_order": "none"}, "notes_on_the_results": {"notes": ["Two bands meet at the valence top, to within 5 meV."]}, "run_times": {"this_property": ["r²SCAN+rVV10 single point with band energies, 7 runs (56 atoms, 8 k-points): from 25 s (bands at 1 k-point) to 9.4 min (bands at 320 k-points) on 16 vCPUs (AMD EPYC), summing to 39 min.", "BoltzTraP2, band interpolation and Boltzmann transport (56 atoms, 12 bands, 606 irreducible k-points): 7 s on 4 vCPUs (Intel Xeon).", "Together these used 10 vCPU-hours."]}}